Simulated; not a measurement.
{"formula": "La6P3Se2S", "space_group": "C2/m", "property": "electric field gradients and quadrupole couplings", "method": {"name": "r²SCAN+rVV10", "program": "dft", "known_error": "In our tests on 74 crystals, 83 quadrupole couplings of various elements lay typically 10% from the measured ones, and within 25% four times in five, though small ones can be far off."}, "notes": ["The gradients are for atoms at rest. Vzz is the tensor's principal value of largest size. A coupling is the size of eQVzz/h, for the isotope's tabulated quadrupole moment Q (Stone, IAEA, INDC(NDS)-0833, 2021). A site's number counts its element's sites in the structure's order."], "caution": "Some of these results are doubtful; see the notes after them.", "values": {"sites": {"La1": {"Vzz_1e21_V_per_m2": 0.34, "asymmetry": 0.49, "Vzz_axis": "at 43° to its shortest bond (to P)", "isotope": "139La", "quadrupole_coupling_size_MHz": 1.67, "highest_NQR_line_MHz": 0.349}, "La2": {"Vzz_1e21_V_per_m2": 1.06, "asymmetry": 0.37, "Vzz_axis": "along its bonds to P and S", "isotope": "139La", "quadrupole_coupling_size_MHz": 5.28, "highest_NQR_line_MHz": 1.12}, "La3": {"Vzz_1e21_V_per_m2": -1.05, "asymmetry": 0.35, "Vzz_axis": "along its bonds to P and Se", "isotope": "139La", "quadrupole_coupling_size_MHz": 5.25, "highest_NQR_line_MHz": 1.11}, "P1": {"Vzz_1e21_V_per_m2": -0.57, "asymmetry": 0.99}, "P2": {"Vzz_1e21_V_per_m2": 0.52, "asymmetry": 0.38}, "Se": {"Vzz_1e21_V_per_m2": -1.02, "asymmetry": 0.29}, "S": {"Vzz_1e21_V_per_m2": -0.35, "asymmetry": 0.62, "isotope": "33S", "quadrupole_coupling_size_MHz": 0.592, "highest_NQR_line_MHz": 0.314}}}, "structure": {"cell": {"a": 18.623, "b": 4.251, "c": 8.554, "beta": 103.65}, "sites": [["La", "4i", 0.163, 0, 0.0924], ["La", "4i", 0.1677, 0, 0.5737], ["La", "4i", 0.4964, 0, 0.752], ["P", "2a", 0, 0, 0], ["P", "4i", 0.3328, 0, 0.6658], ["Se", "4i", 0.3336, 0, 0.1666], ["S", "2c", 0, 0, 0.5]], "relaxed_in": "r²SCAN+rVV10", "starting_structure": "a calculated one from the Alexandria database"}, "ground_state": {"method": "r²SCAN+rVV10", "program": "dft", "energy_above_hull_meV_per_atom": 3, "magnetic_order": "none"}, "notes_on_the_results": {"notes": ["At La1, a coarser mesh of k-points changes the gradient by 14%.", "At P1, P2, Se and S, a coarser mesh of k-points may change the gradient by up to a quarter, or by 0.04 × 10²¹ V/m² where it is small.", "Where the asymmetry is near 1, Vzz's sign and axis say little."]}, "run_times": {"this_property": ["r²SCAN+rVV10 single point with electric field gradients, 2 runs (12 atoms): 17 s (288 k-points) and 24 s (600 k-points) on 16 vCPUs (AMD EPYC)."]}}